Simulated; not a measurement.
{"formula": "KSrCoH6", "space_group": "F-43m", "property": "relaxed structure and formation energy", "method": {"name": "r²SCAN", "program": "dft", "known_error": "On compounds other than oxides and halides in our tests, it missed measured formation enthalpies by 0.06 eV per atom and volumes by 1.6% on average. Its competing phases and elements may have used any of our builds. Put on one zero, their energies agreed within 0.13 meV per atom in nine of ten, but about one magnetic run in fifty ended in another state."}, "notes": ["A learned potential took the relaxation's first steps, and DFT finished it. No distortion of lower symmetry was looked for, except any that an order of spins or orbitals brings, so the crystal may be unstable against one.", "The hull is built from a list of measured and predicted phases of these elements, in the same method. Most of those were relaxed by a learned potential and then loosely by DFT, which in a few left the potential's cell as it was.", "In our tests the cohesive energies of 22 transition metals missed by 0.4 eV per atom on average, and a compound carries its elements' errors in proportion.", "The formation energy leaves out zero-point energy, which matters with so much hydrogen.", "Our list of phases has no other structure of this formula, so none was compared.", "The gap in r²SCAN is typically 20 to 30% too narrow, by our tests."], "values": {"formation_energy_eV_per_atom": -0.466, "energy_above_hull_meV_per_atom": 0, "cohesive_energy_eV_per_atom": 2.84, "band_gap_eV": 2.4, "gap_is_direct": false, "least_direct_gap_eV": 2.42, "density_g_per_cm3": 2.97, "volume_Å3_per_atom": 11.89, "magnetic_order": "none", "dimensions_of_bonding": 3, "is_polar": false, "nearest_neighbours_Å": {"Co–H": 1.55, "K–H": 2.69, "Sr–H": 2.69}, "neighbours": {"K": "12 H at 2.69 Å [distorted KH₁₂ cuboctahedron]", "Sr": "12 H at 2.69 Å [distorted SrH₁₂ cuboctahedron]", "Co": "6 H at 1.55 Å [CoH₆ octahedron]", "H": "1 Co at 1.55 Å, 2 K at 2.69 Å and 2 Sr at 2.69 Å"}, "shortest_distances_of_other_pairs_Å": {"K–Co": 3.26, "Sr–Co": 3.26, "K–Sr": 3.77}, "lowest_mixture_of_other_formulas": [{"formula": "Sr3Co2H12", "space_group": "P-3m1", "share_of_atoms": 0.63, "formation_energy_eV_per_atom": -0.509, "structure_is_from": "our own calculations"}, {"formula": "K3CoH6", "space_group": "Pnma", "share_of_atoms": 0.37, "formation_energy_eV_per_atom": -0.303, "structure_is_by_analogy": true}], "energy_above_that_mixture_meV_per_atom": -34}, "structure": {"cell": {"a": 7.536}, "sites": [["K", "4a", 0, 0, 0], ["Sr", "4b", 0.5, 0.5, 0.5], ["Co", "4c", 0.25, 0.25, 0.25], ["H", "24g", 0.0448, 0.25, 0.25]], "relaxed_in": "r²SCAN", "before_relaxation": {"source": "a calculated one, made by putting other elements into a structure from the Materials Project or the Crystallography Open Database and relaxing it with the learned potential PET-OMat", "space_group": "F-43m", "cell": {"a": 7.588}, "sites": [["K", "4a", 0, 0, 0], ["Sr", "4b", 0.5, 0.5, 0.5], ["Co", "4c", 0.25, 0.25, 0.25], ["H", "24g", 0.0453, 0.25, 0.25]]}}, "notes_on_the_results": {"notes": ["Through its 12 H, Sr shares faces with 4 Co, and corners with 12 Sr. Through its 6 H, Co shares faces with 4 Sr. That count leaves out K.", "The formation energy is relative to bcc K, fcc Sr (ferromagnetic in r²SCAN, unlike the real metal; the moments lower that metal by about 8 meV per Sr atom), ferromagnetic fcc Co (lower in r²SCAN than its usual form) and H₂ molecules.", "The relaxed crystal is itself among the listed phases, one from our own calculations.", "No moments survive from a start with parallel spins.", "The band gap is indirect, from Γ to X. The least direct gap lies at X."]}, "run_times": {"relaxation_and_ground_state": ["r²SCAN single point, 2 runs (9 atoms): 6 s (5×5×5 k-mesh, spin-polarised) and 6 s (7×7×7 k-mesh) on 4 vCPUs (AMD EPYC).", "r²SCAN relaxation (9 atoms, 5×5×5 k-mesh, 4 steps): 8 s on 4 vCPUs (AMD EPYC).", "r²SCAN single point with band energies, 2 runs (9 atoms, 5×5×5 k-mesh): 5 s (bands at 5 k-points) and 7 s (bands at 30 k-points) on 4 vCPUs.", "Together these used 2.1 vCPU-minutes."]}}